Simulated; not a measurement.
{"formula": "ZnCoO(PO4)", "space_group": "P-1", "property": "relaxed structure and formation energy", "method": {"name": "r²SCAN+U (U = 2.3 eV on Co)", "program": "dft", "known_error": "On oxides and halides with a U in our tests, it missed measured formation enthalpies by 0.03 eV per atom and volumes by 1% on average. Its competing phases and elements may have used any of our builds. Put on one zero, their energies agreed within 0.13 meV per atom in nine of ten, but about one magnetic run in fifty ended in another state."}, "notes": ["DFT took every step of the relaxation. No distortion of lower symmetry was looked for, except any that an order of spins or orbitals brings, so the crystal may be unstable against one.", "The hull is built from a list of measured and predicted phases of these elements, in the same method. Most of those were relaxed by a learned potential and then loosely by DFT, which in a few left the potential's cell as it was.", "The energies of the metals with a U, and of O₂, F₂ and Cl₂, each have a shift that is fitted to measured formation enthalpies.", "A label such as Co1 counts that element's sites, in the structure's order.", "The formation energy is relative to hcp Zn, Co's fitted energy, black P (measured enthalpies usually start from red P or else from white P, which lies higher) and O₂'s fitted energy.", "Its gap is called direct or indirect in the zone of the magnetic cell, which is twice as large as the crystal's primitive cell and folds its bands.", "In our tests on oxides, the gap in r²SCAN with a U missed measured ones by 0.5 eV on average, and was about as often too wide as too narrow.", "r²SCAN+U can choose the wrong magnetic order, or give one to a crystal that really has none."], "caution": "Some of these results are doubtful; see the notes after them.", "values": {"formation_energy_eV_per_atom": -1.906, "energy_above_hull_meV_per_atom": 49, "band_gap_eV": 1.67, "gap_is_direct": false, "least_direct_gap_eV": 1.7, "density_g_per_cm3": 4.55, "volume_Å3_per_atom": 10.73, "magnetic_order": "antiferromagnetic", "kind_of_order_is_decided_in_this_method": false, "net_moment_μB_per_formula_unit": 0.0, "dimensions_of_bonding": 3, "is_polar": false, "nearest_neighbours_Å": {"P–O": 1.51, "Co–O": 1.83, "Zn–O": 1.94}, "neighbours": {"Zn": "6 O (4 at 1.94 to 2.12 and 2 at 2.61 to 2.65 Å)", "Co1": "6 O (2 at 1.84, 2 at 2.01 and 2 at 2.15 Å) [CoO₆ octahedron, uneven bonds, angles 85 to 95°]", "Co2": "6 O (2 at 1.83, 2 at 2.08 and 2 at 2.13 Å, the nearest two 180° apart) [CoO₆ octahedron, uneven bonds, angles 84 to 96°]", "P": "4 O (1 at 1.51, 1 at 1.54 and 2 at 1.56 Å)", "O1": "1 P at 1.56 Å, 2 Zn at 2.03 and 2.61 Å and 1 Co at 2.15 Å", "O2": "2 Co at 1.83 and 1.84 Å and 1 Zn at 1.94 Å", "O3 and O4": "1 P at 1.54 to 1.56 Å, 1 Co at 2.08 to 2.13 Å and 1 Zn at 1.95 to 2.12 Å", "O5": "1 P at 1.51 Å, 1 Co at 2.01 Å (P–O–Co 143°) and 1 Zn at 2.65 Å"}, "shortest_distances_of_other_pairs_Å": {"Zn–P": 2.85, "Zn–Co": 2.96, "Co–Co": 3.42, "Zn–Zn": 3.64}, "lowest_mixture_of_other_formulas": [{"formula": "ZnCoP2O7", "space_group": "P2_1/c", "share_of_atoms": 0.458, "formation_energy_eV_per_atom": -2.21, "structure_is_from": "the Materials Project"}, {"formula": "ZnCo2O4", "space_group": "Fd-3m", "share_of_atoms": 0.292, "formation_energy_eV_per_atom": -1.439, "structure_is_from": "the Materials Project"}, {"formula": "Zn2P2O7", "space_group": "Pbcm", "share_of_atoms": 0.229, "formation_energy_eV_per_atom": -2.282, "structure_is_from": "the Materials Project"}, {"formula": "O2", "share_of_atoms": 0.021}], "energy_above_that_mixture_meV_per_atom": 49}, "structure": {"cell": {"a": 5.136, "b": 5.484, "c": 6.833, "alpha": 105.14, "beta": 106.13, "gamma": 100.36}, "sites": [["Zn", "2i", 0.2722, 0.6546, 0.2648], ["Co", "1a", 0, 0, 0], ["Co", "1b", 0, 0, 0.5], ["P", "2i", 0.3277, 0.6402, 0.7603], ["O", "2i", 0.0912, 0.638, 0.8634], ["O", "2i", 0.1086, 0.9468, 0.262], ["O", "2i", 0.2603, 0.7662, 0.5825], ["O", "2i", 0.3356, 0.3528, 0.6562], ["O", "2i", 0.3888, 0.2264, 0.0645]], "relaxed_in": "r²SCAN+U (U = 2.3 eV on Co)", "before_relaxation": {"source": "a calculated one from the Materials Project", "space_group": "P1", "cell": {"a": 5.317, "b": 5.392, "c": 6.979, "alpha": 105.89, "beta": 105.47, "gamma": 98.87}, "sites": [["Zn", "1a", 0, 0, 0], ["Zn", "1a", 0.3813, 0.6737, 0.4985], ["Co", "1a", 0.6851, 0.3315, 0.7423], ["Co", "1a", 0.6848, 0.3317, 0.2422], ["P", "1a", 0.0216, 0.9816, 0.4882], ["P", "1a", 0.3455, 0.6781, 0.9938], ["O", "1a", 0.0475, 0.6221, 0.8494], ["O", "1a", 0.3185, 0.0441, 0.637], ["O", "1a", 0.3745, 0.4938, 0.1291], ["O", "1a", 0.3899, 0.9744, 0.1324], ["O", "1a", 0.5423, 0.6565, 0.8645], ["O", "1a", 0.5957, 0.4191, 0.4924], ["O", "1a", 0.7738, 0.2428, 0.9902], ["O", "1a", 0.8199, 0.0039, 0.613], ["O", "1a", 0.9836, 0.6855, 0.3535], ["O", "1a", 0.9937, 0.1623, 0.3492]]}}, "notes_on_the_results": {"notes": ["The crystal's relaxation began in space group P1 with 16 atoms in the primitive cell, and ended within 0.03 Å of the higher symmetry of space group P-1.", "Through its 6 O, Zn shares edges with 1 Zn, 3 Co and 1 P, and corners with 1 Co and 3 P. Through its 6 O, Co1 shares edges with 4 Zn, and corners with 2 Co (Co–O–Co 137°) and 4 P. Through its 6 O, Co2 shares edges with 2 Zn, and corners with 2 Zn, 2 Co (Co–O–Co 137°) and 4 P. Through its 4 O, P shares an edge with 1 Zn, and corners with 3 Zn and 4 Co.", "Started from a learned potential's guess instead, DFT relaxes the crystal into another form, which isn't clearly lower.", "The Zn₂P₂O₇ in the mixture lies 3 meV per atom below a measured form, which is in space group C2/c (COD 2310787).", "Another structure of this formula, one from the Materials Project in space group P-1 too but with its atoms arranged differently, lies 17 meV per atom above the crystal.", "Occupations of the d shells' natural orbitals, out of 1 for each spin, with U = 2.3 eV on Co: Co1, majority 1.00 × 2, 0.99 × 2, 0.98 and minority 1.00, 0.37, 0.22, 0.17, 0.15; Co2, majority 1.00 × 2, 0.99 × 2, 0.97 and minority 1.00, 0.37, 0.25, 0.16, 0.14.", "The electrons with a U may settle in several states, and this is the lowest that a search found in this cell."]}, "run_times": {"relaxation_and_ground_state": ["The learned potential PET-OMat, first guess at the structure, which DFT may not use (16 atoms): 11 s on 4 vCPUs (Intel Xeon).", "r²SCAN+U single point, 54 runs: from 8 s (16 atoms, 72 k-points, spin-polarised, light settings) to 83 s (64 atoms, 36 k-points, spin-polarised, light settings) on 16 vCPUs (AMD EPYC), summing to 20 min.", "r²SCAN+U single point (16 atoms, 72 k-points, light settings): 9 s on 4 vCPUs (AMD EPYC).", "r²SCAN+U search for the lowest filling of the orbitals, 5 runs (spin-polarised, light settings): from 35 s (32 atoms, 8 k-points) to 4.6 min (16 atoms, 18 k-points) on 4 vCPUs, summing to 9.3 min.", "r²SCAN+U relaxation, 16 runs: from 9 s (16 atoms, 72 k-points, 2 steps) to 4.4 min (16 atoms, 120 k-points, spin-polarised, 10 steps) on 16 vCPUs, summing to 19 min.", "r²SCAN+U single point with band energies, 2 runs (32 atoms, 120 k-points, spin-polarised): 1.9 min (bands at 116 k-points) and 1.9 min (bands at 30 k-points) on 16 vCPUs.", "Together these used 12 vCPU-hours."]}}